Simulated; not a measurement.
{"formula": "Li4MnNb2WO12", "space_group": "P1", "property": "relaxed structure and formation energy", "method": {"name": "r²SCAN+U (U = 1.7 eV on Mn and 3 eV on W)", "program": "dft", "known_error": "On oxides and halides with a U in our tests, it missed measured formation enthalpies by 0.03 eV per atom and volumes by 1% on average. Its competing phases and elements may have used any of our builds. Put on one zero, their energies agreed within 0.13 meV per atom in nine of ten, but about one magnetic run in fifty ended in another state."}, "notes": ["The values with spin–orbit coupling rest on a further run, with no atom moved and the spins started along c. All the others leave it out.", "The hull is built from a list of measured and predicted phases of these elements, in the same method. Most of those were relaxed by a learned potential and then loosely by DFT, which in a few left the potential's cell as it was.", "The energies of the metals with a U, and of O₂, F₂ and Cl₂, each have a shift that is fitted to measured formation enthalpies.", "A label such as Li1 counts that element's sites, in the structure's order.", "Our list of phases has no other structure of this formula, so none was compared.", "The formation energy isn't corrected for spin–orbit coupling.", "In our tests on oxides, the gap in r²SCAN with a U missed measured ones by 0.5 eV on average, and was about as often too wide as too narrow.", "r²SCAN+U can choose the wrong magnetic order, or give one to a crystal that really has none."], "caution": "Some of these results are doubtful; see the notes after them.", "values": {"formation_energy_eV_per_atom": -2.509, "energy_above_hull_meV_per_atom": 43, "band_gap_eV": 2.14, "density_g_per_cm3": 5.32, "volume_Å3_per_atom": 10.06, "magnetic_order": "antiferromagnetic", "kind_of_order_is_decided_in_this_method": true, "net_moment_μB_per_formula_unit": 0.0, "band_gap_with_spin_orbit_eV": 2.13, "dimensions_of_bonding": 3, "is_polar": true, "nearest_neighbours_Å": {"W–O": 1.81, "Nb–O": 1.86, "Mn–O": 1.9, "Li–O": 1.94}, "neighbours": {"Li1 and Li2": "6 O at 1.94 to 2.40 Å [LiO₆ octahedron, uneven bonds, angles 73 to 120°]", "Li3": "6 O at 1.95 to 2.47 Å [LiO₆ octahedron, uneven bonds, angles 71 to 119°]", "Li4": "6 O (3 at 1.95 to 2.05 and 3 at 2.30 to 2.41 Å) [LiO₆ octahedron, uneven bonds, angles 72 to 120°]", "Mn": "6 O at 1.90 to 1.95 Å [MnO₆ octahedron]", "Nb1 and Nb2": "6 O at 1.86 to 2.20 Å [NbO₆ octahedron, uneven bonds, angles 81 to 100°]", "W": "6 O at 1.81 to 2.06 Å [WO₆ octahedron, uneven bonds, angles 83 to 98°]", "O1 and O12": "1 Nb at 1.93 to 1.99 Å, 1 Mn at 1.92 to 1.95 Å and 2 Li at 1.99 to 2.21 Å", "O2 and O9": "1 Mn at 1.91 Å, 3 Li at 1.94 to 2.32 Å and 1 Nb at 1.98 to 2.02 Å", "O3 and O8": "1 Nb at 1.86 to 1.92 Å, 1 Li at 2.02 to 2.05 Å and 1 W at 1.98 to 2.06 Å", "O4 and O10": "1 Mn at 1.90 Å, 1 Nb at 1.93 to 1.94 Å and 2 Li (1 at 1.95 to 2.03 and 1 at 2.21 to 2.33 Å)", "O5": "1 W at 1.85 Å, 2 Li at 2.05 and 2.28 Å and 1 Nb at 2.13 Å", "O6 and O11": "1 W at 1.81 to 1.82 Å, 2 Li (1 at 2.02 to 2.08 and 1 at 2.40 to 2.47 Å) and 1 Nb at 2.14 to 2.20 Å", "O7": "1 Nb at 1.90 Å, 2 Li at 1.99 and 2.41 Å and 1 W at 2.00 Å"}, "shortest_distances_of_other_pairs_Å": {"Li–Mn": 2.67, "Li–Nb": 2.85, "Li–Li": 2.95, "Li–W": 3.08, "Nb–W": 3.6, "Mn–Nb": 3.61}, "lowest_mixture_of_other_formulas": [{"formula": "Li2WO4", "space_group": "I4_1/amd", "share_of_atoms": 0.35, "formation_energy_eV_per_atom": -2.369, "structure_is_from": "the Materials Project"}, {"formula": "LiNb3O8", "space_group": "P2_1/c", "share_of_atoms": 0.24, "formation_energy_eV_per_atom": -2.963, "structure_is_from": "the Materials Project"}, {"formula": "Li4Mn5O12", "space_group": "C2/c", "share_of_atoms": 0.21, "formation_energy_eV_per_atom": -2.07, "structure_is_from": "the Materials Project"}, {"formula": "LiNbO3", "space_group": "R3c", "share_of_atoms": 0.2, "formation_energy_eV_per_atom": -2.885, "structure_is_from": "the Materials Project"}], "energy_above_that_mixture_meV_per_atom": 43}, "structure": {"cell": {"a": 5.058, "b": 5.403, "c": 7.388, "alpha": 95.08, "beta": 90.04, "gamma": 90.44}, "sites": [["Li", "1a", 0, 0, 0], ["Li", "1a", 0.0057, 0.9917, 0.4639], ["Li", "1a", 0.4979, 0.5412, -0.0106], ["Li", "1a", 0.5077, 0.6668, 0.3862], ["Mn", "1a", 0.0022, 0.598, 0.1856], ["Nb", "1a", -0.0005, 0.5566, 0.6846], ["Nb", "1a", 0.5112, 0.1131, 0.2063], ["W", "1a", 0.5069, 0.0752, 0.7044], ["O", "1a", 0.1166, 0.6081, 0.9345], ["O", "1a", 0.1998, 0.8983, 0.2422], ["O", "1a", 0.1881, 0.2691, 0.6188], ["O", "1a", 0.31, 0.416, 0.2355], ["O", "1a", 0.3173, 0.7936, 0.6205], ["O", "1a", 0.37, 0.099, 0.9322], ["O", "1a", 0.6306, 0.0969, 0.4495], ["O", "1a", 0.6705, 0.4084, 0.7497], ["O", "1a", 0.7064, 0.7954, 0.1307], ["O", "1a", 0.8098, 0.2999, 0.123], ["O", "1a", 0.8118, 0.919, 0.7509], ["O", "1a", 0.8891, 0.6153, 0.4342]], "relaxed_in": "r²SCAN+U (U = 1.7 eV on Mn and 3 eV on W)", "before_relaxation": {"source": "a calculated one from the Materials Project", "space_group": "P1", "cell": {"a": 5.164, "b": 5.463, "c": 7.522, "alpha": 94.47, "beta": 90.02, "gamma": 90.13}, "sites": [["Li", "1a", 0, 0, 0], ["Li", "1a", 0.0024, 0.9836, 0.4602], ["Li", "1a", 0.5016, 0.5122, 0.0009], ["Li", "1a", 0.5101, 0.5645, 0.4296], ["Mn", "1a", 0.0038, 0.5763, 0.1896], ["Nb", "1a", 0.0021, 0.5511, 0.6915], ["Nb", "1a", 0.5082, 0.0781, 0.2015], ["W", "1a", 0.5068, 0.0653, 0.6989], ["O", "1a", 0.1176, 0.5883, 0.9364], ["O", "1a", 0.1942, 0.8853, 0.239], ["O", "1a", 0.1948, 0.2595, 0.6206], ["O", "1a", 0.3077, 0.3961, 0.2349], ["O", "1a", 0.3225, 0.7765, 0.6224], ["O", "1a", 0.3764, 0.0847, 0.9307], ["O", "1a", 0.6278, 0.0935, 0.4488], ["O", "1a", 0.6756, 0.3955, 0.7481], ["O", "1a", 0.7094, 0.7827, 0.1278], ["O", "1a", 0.8036, 0.2886, 0.1268], ["O", "1a", 0.8165, 0.9058, 0.7477], ["O", "1a", 0.8942, 0.6011, 0.4366]]}}, "notes_on_the_results": {"notes": ["DFT reaches this structure both by itself and after a learned potential has taken the relaxation's first steps. No distortion of lower symmetry was looked for, except any that an order of spins or orbitals brings, so the crystal may be unstable against one.", "The crystal's relaxation moved far from the starting structure.", "Through its 6 O, each Li shares faces with 0 to 1 Mn and 0 to 1 Nb, edges with 0 to 3 Li, 0 to 2 Mn, 0 to 3 Nb and 0 to 2 W, and corners with 2 to 8 Li (Li–O–Li 113 to 152°), 0 to 1 Mn, 0 to 3 Nb and 0 to 2 W. Through its 6 O, Mn shares a face with 1 Li, edges with 5 Li, and corners with 1 Li and 6 Nb. Through its 6 O, Nb1 shares a face with 1 Li, an edge with 1 Li, and corners with 5 Li, 2 Mn and 4 W. Through its 6 O, Nb2 shares faces with 2 Li, edges with 2 Li, and corners with 4 Li, 4 Mn and 2 W. Through its 6 O, W shares edges with 4 Li, and corners with 2 Li and 6 Nb.", "The formation energy is relative to bcc Li, Mn's fitted energy, bcc Nb, W's fitted energy and O₂'s fitted energy.", "Occupations of the d shells' natural orbitals, out of 1 for each spin, with U = 1.7 eV on Mn and 3 eV on W: Mn, majority 0.99 × 3, 0.47 × 2 and minority 0.32, 0.31, 0.14, 0.13, 0.12; W, 0.40, 0.39, 0.34, 0.33 × 2 in both spins.", "Whether the band gap is direct is left open, since the calculated cell, of 40 atoms, is nearly 4 copies of a smaller one, whose bands it folds together."]}, "run_times": {"relaxation_and_ground_state": ["The learned potential PET-OMat, first guess at the structure, which DFT may not use (20 atoms): 14 s on 4 vCPUs (AMD EPYC).", "r²SCAN+U single point, 17 runs (spin-polarised): from 10 s (20 atoms, 54 k-points, light settings) to 2.0 min (40 atoms, 96 k-points) on 16 vCPUs, summing to 8.3 min.", "r²SCAN+U single point (20 atoms, 54 k-points, light settings): 20 s on 4 vCPUs (Intel Xeon).", "r²SCAN+U relaxation, 2 runs (20 atoms, spin-polarised, 8 steps): 26 s (32 k-points) and 42 s (54 k-points) on 16 vCPUs (Intel Xeon).", "r²SCAN+U single point with band energies, 3 runs (40 atoms, spin-polarised): from 35 s (16 k-points, bands at 12 k-points) to 2.4 min (96 k-points, bands at 69 k-points) on 16 vCPUs, summing to 4.0 min.", "r²SCAN+U+SOC single point with band energies (40 atoms, 16 k-points, bands at 12 k-points): 1.7 min on 16 vCPUs (Intel Xeon).", "Together these used 4.1 vCPU-hours."]}}